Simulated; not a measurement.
{"formula": "Ca3Zn3Te2O12", "space_group": "Ia-3d", "property": "lattice thermal conductivity", "of": {"temperature_K": 300}, "method": {"name": "the phonons' Boltzmann equation with three-phonon, four-phonon and isotope scattering, and wave-like tunnelling between branches, on forces from r²SCAN", "program": "The DFT code, phono3py 4.13 and FourPhonon 1.3, with our own scripts for the force constants", "known_error": "In our test of r²SCAN near 300 K on 44 crystals that are bonded in three dimensions, it lay typically 13% above single crystals' measured values and 50% above polycrystals', and one in ten was off by a factor of 2."}, "notes": ["The conductivity is a mean over directions, for the perfect lattice as it is at 0 K, whether or not that survives to this temperature.", "The force constants were fitted to the forces in 18 randomly displaced supercells, with Born charges found by perturbation theory with r²SCAN.", "The strongest bonds set the cubic forces' share, which says little of a loosely held atom.", "The carriers' medians are weighted by the heat that each mode carries, and that of the free path needn't be the product of the other two. These medians follow whichever modes still carry the heat, so more scattering can raise them.", "Branches are counted from the lowest at each wavevector.", "The phonons' mesh has 125 wavevectors, and a listed mode's share of the heat is that of all its equivalent wavevectors together. The modes nearest Γ also stand for the longer waves that the mesh misses, so their shares, and those of the lowest frequencies, depend on the mesh.", "Tunnelling between branches is in the conductivity, and is left out of the shares of the heat and of the medians.", "Wavevectors q are in the reciprocal axes of the conventional cell.", "The values leave out spin–orbit coupling.", "The remaining notes are on the crystal's structure and ground state.", "The gap in r²SCAN is typically 20 to 30% too narrow, by our tests."], "structure": {"cell": {"a": 12.575}, "sites": [["Ca", "24c", 0.125, 0, 0.25], ["Zn", "24d", 0.375, 0, 0.25], ["Te", "16a", 0, 0, 0], ["O", "96h", 0.0268, 0.0499, 0.6429]], "relaxed_in": "r²SCAN", "starting_structure": "a measured one from the Crystallography Open Database"}, "values": {"conductivity_W_per_m_K": 4.2, "isotopically_pure_conductivity_W_per_m_K": 4.5, "conductivity_in_100_nm_grains_W_per_m_K": 2.6, "frequency_below_which_heat_is_carried_in_100_nm_grains_cm-1": {"50%": 62, "90%": 144}, "percent_of_heat_by_the_lowest_three_branches_in_100_nm_grains": 63, "lattice_thermal_diffusivity_mm2_per_s": 1.7, "isochoric_heat_capacity_MJ_per_m3_K": 2.55, "heat_carriers": {"median_free_path_nm": 69, "median_speed_km_per_s": 3.2, "median_lifetime_ps": 20, "percent_of_heat_capacity_that_carries_half_the_heat": 0.26}, "frequency_below_which_heat_is_carried_cm-1": {"50%": 46, "90%": 106}, "percent_of_heat_by_frequency_cm-1": {"0 to 40": 30, "40 to 60": 38, "60 to 80": 12, "80 to 100": 7, "100 to 120": 4, "120 to 140": 3, "140 to 160": 1, "over 160": 5}, "percent_of_heat_by_branch": {"1": 37, "2": 18, "3": 23, "4": 2, "5": 2, "6": 1, "7 to 240": 17}, "modes_that_carry_the_most_heat": [{"branch": 1, "at": "q = (1/5, 1/5, 0)", "equivalent_wavevectors": 12, "frequency_cm-1": 26, "speed_km_per_s": 3.3, "lifetime_ps": 91, "percent_of_heat": 20.7}, {"branch": 3, "at": "q = (1/5, 1/5, 0)", "equivalent_wavevectors": 12, "frequency_cm-1": 47, "speed_km_per_s": 6.1, "lifetime_ps": 21, "percent_of_heat": 15.9}, {"branch": 2, "at": "q = (2/5, 1/5, 1/5)", "equivalent_wavevectors": 24, "frequency_cm-1": 44, "speed_km_per_s": 3.2, "lifetime_ps": 23, "percent_of_heat": 7.4}, {"branch": 1, "at": "q = (2/5, 1/5, 1/5)", "equivalent_wavevectors": 24, "frequency_cm-1": 44, "speed_km_per_s": 3.2, "lifetime_ps": 14, "percent_of_heat": 4.3}, {"branch": 1, "at": "q = (2/5, 0, 0)", "equivalent_wavevectors": 6, "frequency_cm-1": 36, "speed_km_per_s": 3.2, "lifetime_ps": 47, "percent_of_heat": 4.1}, {"branch": 2, "at": "q = (2/5, 0, 0)", "equivalent_wavevectors": 6, "frequency_cm-1": 36, "speed_km_per_s": 3.2, "lifetime_ps": 47, "percent_of_heat": 4.1}, {"branch": 1, "at": "q = (3/5, 1/5, 0)", "equivalent_wavevectors": 24, "frequency_cm-1": 54, "speed_km_per_s": 2.8, "lifetime_ps": 20, "percent_of_heat": 4.0}, {"branch": 3, "at": "q = (2/5, 1/5, 1/5)", "equivalent_wavevectors": 24, "frequency_cm-1": 78, "speed_km_per_s": 3.9, "lifetime_ps": 7.4, "percent_of_heat": 3.4}], "heat_capacity_weighted_anharmonic_linewidth_percent_of_frequency": 2.1, "cubic_forces_at_classical_thermal_displacements_percent_of_harmonic": 15, "four_phonon_percent_of_heat_carrying_phonons_scattering": 4, "tunnelling_percent_of_conductivity": 18}, "ground_state": {"method": "r²SCAN", "program": "dft", "energy_above_hull_meV_per_atom": 0, "magnetic_order": "none"}, "notes_on_the_results": {"notes": ["The conductivity would be 3% higher without four-phonon scattering, and unchanged in the relaxation-time approximation.", "Our own correction for the longest sound waves, which phono3py's mesh samples poorly, gives 17% of the conductivity.", "The grains' walls are taken to scatter every phonon. The conductivity in grains includes 0.75 W/(m K) of tunnelling, which was calculated again with the walls' scattering added to the modes' widths.", "Tunnelling isn't calculated again for the mean values without four-phonon scattering and with one isotope of each element, but is held at 0.75 W/(m K).", "By the fitted force constants, the lowest optical mode at Γ is 83 cm⁻¹, with 38% of its kinetic energy on Te, 36% on Zn and 17% on O; and the lowest mode of the waves that double the cell, at N, is 59 cm⁻¹, moving the atoms mostly across the wavevector, with 34% of its kinetic energy on Te, 33% on Zn, 22% on O and 11% on Ca. A mode can be low because its atoms are heavy, so these shares needn't show which atom is held most loosely.", "A separate calculation of its harmonic spectrum, by frozen waves, found no imaginary mode at its own wavevectors."]}, "run_times": {"this_property": ["Drawing of randomly displaced supercells: 5 s on 4 vCPUs (Intel Xeon).", "r²SCAN single point, 22 runs: from 31 s (320 atoms, 1 k-point) to 2.0 min (400 atoms, 2 k-points) on 16 vCPUs (AMD EPYC), summing to 22 min.", "r²SCAN DFPT permittivity and Born charges with their ground state (80 atoms, 3×3×3 k-mesh, further k-points of its own for the field's response): 63 s on 16 vCPUs (AMD EPYC).", "phono3py and FourPhonon, phonon Boltzmann transport with three-phonon scattering and randomly sampled four-phonon processes, after a fit of force constants to given forces (80 atoms, 125 three-phonon q-points): 21 min on 16 vCPUs (AMD EPYC).", "Together these used 12 vCPU-hours."]}}